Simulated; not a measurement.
{"formula": "VIr3", "space_group": "Pm-3m", "property": "electric field gradients and quadrupole couplings", "method": {"name": "r²SCAN", "program": "dft", "known_error": "These runs use's own PAW data, which differ from the ground state's."}, "notes": ["The gradients are for atoms at rest. Vzz is the tensor's principal value of largest size. A coupling is the size of eQVzz/h, for the isotope's tabulated quadrupole moment Q (Stone, IAEA, INDC(NDS)-0833, 2021).", "Spin–orbit coupling is left out, which can move the gradients at and beside Ir. In our tests it moved some heavy elements' by next to nothing, and Bi's in Bi₂Se₃ by over half.", "The remaining notes are on the crystal's structure and ground state.", "A real form can lie above another if it is made at high pressure or temperature. DFT can also misrank two forms, as r²SCAN puts rutile above anatase, and hcp Co above bcc."], "caution": "The crystal's structure or ground state is in some doubt; see the notes after the results.", "structure": {"cell": {"a": 3.809}, "sites": [["V", "1a", 0, 0, 0], ["Ir", "3c", 0, 0.5, 0.5]], "relaxed_in": "r²SCAN", "starting_structure": "a measured one from the Crystallography Open Database"}, "values": {"sites": {"V": {"Vzz_1e21_V_per_m2": 0.0}, "Ir": {"Vzz_1e21_V_per_m2": -4.43, "asymmetry": 0.0, "Vzz_axis": "along ⟨100⟩", "isotope": "191Ir", "quadrupole_coupling_size_MHz": 87.3, "highest_NQR_line_MHz": 43.7}}}, "ground_state": {"method": "r²SCAN", "program": "dft", "energy_above_hull_meV_per_atom": 19, "magnetic_order": "none"}, "notes_on_the_results": {"notes": ["Among the atoms of Ir, Vzz lies along 3 different directions.", "By Löwdin's projections in the DFT code, Ir's d orbitals hold 7.89 electrons, and dxy + dx²−y² − (dxz + dyz)/2 − dz² is +0.03, with z along the axis of Vzz. These counts move charge from anions to cations, so they compare only between sites with like neighbours, and to about 0.03 electron. A positive imbalance makes Vzz more positive, but uneven p orbitals, which aren't counted, often outweigh it.", "The gradient at Ir is less sure than the known error says.", "The remaining notes are on the crystal's structure and ground state.", "The crystal lies 19 meV per atom above another structure of this formula, one from the Materials Project in space group P6_3/mmc."]}, "run_times": {"this_property": ["r²SCAN single point with electric field gradients (4 atoms, 19,652 k-points): 44 s on 4 vCPUs (Intel Xeon).", "r²SCAN single point with electric field gradients on a coarser k-mesh as a check (4 atoms, 6,750 k-points): 36 s on 4 vCPUs (Intel Xeon).", "r²SCAN single point (4 atoms, 4,000 k-points): 8 s on 4 vCPUs (AMD EPYC).", "Together these used 5.9 vCPU-minutes."]}}